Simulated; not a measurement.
{"formula": "Mg3MnO2(BO3)2", "space_group": "C2/m", "property": "phonon spectrum", "method": {"name": "harmonic phonons by finite displacements in r²SCAN+U", "program": "The DFT code for the forces and phonopy 4.13 for the interpolation, with our own scripts for the force constants and sums", "known_error": "In our tests of r²SCAN on magnetic insulators, mostly with a U, the highest optical frequency at Γ, without any longitudinal shift, was typically 1% from the measured one and at worst 35% (17 crystals), and the entropy, which lacks the spins' part, up to 22% too low (4)."}, "notes": ["The force constants are from frozen waves at 12 distinct wavevectors, on a superlattice that is at least 10 Å across.", "The LO–TO splitting is from Born charges and ε∞ found by perturbation theory with PBEsol+U, on the crystal as relaxed in PBEsol+U, with a U of 3.9 eV on Mn, so the longitudinal modes and the highest frequency are less sure than the rest.", "The optical frequencies at Γ are without the shift of the longitudinal modes.", "The sums over the modes are given whether or not the crystal survives to each temperature, and leave out anharmonicity, thermal expansion and the spins' part.", "An instability between the calculated wavevectors could be missed, as could a weak one to a uniform strain.", "The Debye temperature is that of a Debye spectrum with the same mean frequency, and can lie far from the usual one, which rests on the sound waves.", "The dispersion's lines are in the reciprocal axes of the conventional cell, and run from Γ up to the wave that doubles the primitive cell. A point with * is interpolated, which is least sure for the lowest branches, and can make a real mode imaginary. At ζ = 0 the longitudinal modes have their shift for that direction.", "Wavevectors q are in the reciprocal axes of the conventional cell.", "The remaining notes are on the crystal's structure and ground state.", "In our tests on oxides, the gap in r²SCAN with a U missed measured ones by 0.5 eV on average, and was about as often too wide as too narrow.", "r²SCAN+U can choose the wrong magnetic order, or give one to a crystal that really has none."], "caution": "The crystal's structure or ground state is in some doubt; see the notes after the results.", "values": {"has_imaginary_modes": false, "highest_frequency_cm-1": 1558, "optical_frequencies_at_gamma_cm-1": [96, 164, 177, 180, 228, 257, 260, 284, 294, 305, 315, 322, 323, 362, 377, 394, 411, 414, 420, 425, 428, 443, 448, 451, 519, 584, 595, 649, 656, 656, 675, 700, 701, 920, 937, 1142, 1248, 1432, 1449], "highest_longitudinal_frequency_at_gamma_cm-1": 1502, "frequencies_at_zone_boundary_cm-1": {"q = (1, 0, 0)": [56, 76, 84, 130, 148, 164, 202, 204, 240, 257, 260, 285, 319, 321, 327, 339, 377, 395, 396, 407, 416, 421, 433, 438, 451, 464, 467, 534, 592, 593, 649, 657, 658, 677, 700, 701, 931, 942, 1243, 1246, 1436, 1449], "q = (0, 0, 1/2)": [88, 153, 157, 157, 193, 193, 197, 252, 255, 270, 274, 291, 312, 324, 346, 348, 350, 386, 397, 400, 404, 416, 416, 420, 436, 454, 507, 552, 571, 615, 636, 652, 653, 681, 699, 700, 928, 944, 1149, 1179, 1458, 1558], "q = (1, 0, 1/2)": [108, 127, 169, 170, 176, 187, 193, 225, 254, 273, 283, 301, 304, 347, 350, 357, 371, 381, 400, 403, 404, 408, 416, 416, 419, 454, 491, 546, 575, 616, 639, 644, 670, 687, 699, 700, 931, 936, 1152, 1173, 1468, 1544], "q = (1/2, 1/2, 1/2)": [197, 214, 228, 230, 248, 250, 259, 266, 283, 296, 325, 332, 343, 352, 361, 400, 404, 413, 422, 436, 443, 450, 462, 472, 477, 485, 490, 507, 521, 604, 610, 627, 636, 659, 781, 781, 903, 909, 1123, 1130, 1429, 1430], "q = (1/2, 1/2, 0)": [201, 212, 232, 233, 247, 248, 267, 271, 276, 299, 330, 338, 349, 358, 372, 379, 389, 400, 420, 423, 433, 436, 449, 450, 464, 476, 503, 526, 539, 598, 626, 628, 631, 653, 783, 783, 910, 918, 1138, 1160, 1402, 1403]}, "dispersion_cm-1": {"(ζ, 0, 0)": {"ζ = 0": [0, 0, 0, 96, 164, 178, 180, 235, 257, 260, 284, 305, 314, 322, 323, 330, 362, 394, 403, 411, 414, 420, 426, 428, 448, 451, 477, 535, 592, 595, 649, 656, 656, 676, 700, 701, 931, 937, 1225, 1248, 1437, 1449], "ζ = 1/2*": [36, 52, 88, 89, 153, 164, 195, 231, 257, 260, 262, 284, 319, 321, 329, 334, 371, 395, 398, 408, 416, 420, 427, 444, 445, 451, 476, 535, 592, 594, 651, 652, 660, 677, 700, 701, 931, 939, 1232, 1249, 1437, 1449], "ζ = 1": [56, 76, 84, 130, 148, 164, 202, 204, 240, 257, 260, 285, 319, 321, 327, 339, 377, 395, 396, 407, 416, 421, 433, 438, 451, 464, 467, 534, 592, 593, 649, 657, 658, 677, 700, 701, 931, 942, 1243, 1246, 1436, 1449]}, "(0, ζ, 0)": {"ζ = 0": [0, 0, 0, 102, 164, 177, 180, 228, 258, 261, 284, 294, 305, 315, 322, 323, 362, 377, 409, 414, 417, 425, 428, 443, 448, 451, 519, 554, 584, 595, 649, 655, 656, 675, 701, 745, 920, 937, 1142, 1248, 1432, 1449], "ζ = 1/2*": [200, 214, 227, 237, 246, 247, 268, 271, 279, 295, 330, 341, 348, 358, 374, 381, 383, 402, 421, 423, 433, 436, 448, 450, 463, 478, 502, 526, 539, 598, 626, 628, 631, 653, 783, 783, 910, 918, 1138, 1161, 1402, 1403], "ζ = 1": [56, 76, 84, 130, 148, 164, 202, 204, 240, 257, 260, 285, 319, 321, 327, 339, 377, 395, 396, 407, 416, 421, 433, 438, 451, 464, 467, 534, 592, 593, 649, 657, 658, 677, 700, 701, 931, 942, 1243, 1246, 1436, 1449]}, "(0, 0, ζ)": {"ζ = 0": [0, 0, 0, 96, 164, 179, 180, 228, 257, 260, 284, 294, 305, 315, 322, 323, 362, 377, 394, 411, 414, 420, 428, 443, 448, 451, 484, 575, 593, 595, 649, 656, 657, 676, 700, 701, 925, 937, 1147, 1248, 1449, 1496], "ζ = 1/4*": [60, 90, 119, 149, 162, 219, 224, 230, 239, 256, 273, 280, 291, 307, 337, 346, 370, 384, 396, 404, 411, 414, 418, 422, 452, 460, 491, 568, 580, 605, 646, 651, 661, 673, 700, 700, 925, 941, 1147, 1214, 1451, 1532], "ζ = 1/2": [88, 153, 157, 157, 193, 193, 197, 252, 255, 270, 274, 291, 312, 324, 346, 348, 350, 386, 397, 400, 404, 416, 416, 420, 436, 454, 507, 552, 571, 615, 636, 652, 653, 681, 699, 700, 928, 944, 1149, 1179, 1458, 1558]}}, "density_of_states": {"bin_width_cm-1": 100, "percent_of_modes": [1, 6, 18, 18, 20, 7, 10, 5, 0, 5, 0, 4, 1, 0, 4, 0]}, "mean_frequency_cm-1": 518, "mean_frequency_by_element_cm-1": {"Mg": 334, "Mn": 337, "B": 901, "O": 514}, "debye_temperature_of_the_mean_frequency_K": 994, "widest_gap_cm-1": 178, "branch_groups": [{"branches": 34, "range_cm-1": [0, 687], "kinetic_energy_percent": {"O": 60, "Mg": 26}}, {"branches": 2, "range_cm-1": [699, 783], "kinetic_energy_percent": {"B": 72, "O": 27}}, {"branches": 2, "range_cm-1": [903, 945], "kinetic_energy_percent": {"O": 85, "B": 13}}, {"branches": 2, "range_cm-1": [1123, 1249], "kinetic_energy_percent": {"B": 58, "O": 42}}, {"branches": 2, "range_cm-1": [1402, 1558], "kinetic_energy_percent": {"B": 72, "O": 28}}], "zero_point_energy_meV_per_atom": 96.4, "vibrational_free_energy_meV_per_atom": {"50 K": 96, "100 K": 96, "200 K": 92, "298 K": 82, "600 K": 21, "1000 K": -111}, "vibrational_entropy_J_per_K_mol_atoms": {"50 K": 0.2, "100 K": 1.7, "200 K": 6.9, "298 K": 12.4, "600 K": 25.7, "1000 K": 37.2}, "isochoric_heat_capacity_J_per_K_mol_atoms": {"50 K": 0.7, "100 K": 4.1, "200 K": 11.5, "298 K": 15.9, "600 K": 21.5, "1000 K": 23.5}, "isochoric_specific_heat_at_298_K_J_per_g_K": 0.803, "mean_on_site_force_constant_N_per_m": {"Mg": 180, "Mn": 445, "B": 626, "O": 319}, "rms_displacement_along_one_axis_at_298_K_Å": {"Mg": 0.071, "Mn": 0.054, "B": 0.064, "O": 0.07}, "rms_displacement_along_one_axis_at_0_K_Å": {"Mg": 0.049, "Mn": 0.034, "B": 0.05, "O": 0.052}, "rms_displacement_by_axis_at_298_K_Å": {"Mg": {"a": 0.076, "b": 0.07, "c": 0.066}, "Mn": {"a": 0.056, "b": 0.055, "c": 0.051}, "B": {"a": 0.065, "b": 0.068, "c": 0.059}, "O": {"a": 0.069, "b": 0.077, "c": 0.064}}}, "structure": {"cell": {"a": 16.804, "b": 3.001, "c": 5.189, "beta": 90.85}, "sites": [["Mg", "2a", 0, 0, 0], ["Mg", "4i", 0.1839, 0, 0.3351], ["Mn", "2d", 0, 0.5, 0.5], ["B", "4i", 0.352, 0, 0.1626], ["O", "4i", 0.0567, 0, 0.3537], ["O", "4i", 0.3088, 0, 0.3815], ["O", "4i", 0.3244, 0, 0.92], ["O", "4i", 0.4376, 0, 0.1851]], "relaxed_in": "r²SCAN+U (U = 1.7 eV on Mn)", "starting_structure": "a guess, made by putting other elements into another crystal's structure, and relaxing or resizing it with learned potentials"}, "ground_state": {"method": "r²SCAN+U", "program": "dft", "energy_above_hull_meV_per_atom": 0, "magnetic_order": "ferromagnetic", "kind_of_order_is_decided_in_this_method": false}, "notes_on_the_results": {"notes": ["The zone's boundary is listed only where a wave doubles the cell. The softest mode there has 40% of its kinetic energy on O, 38% on Mn and 19% on Mg, and moves the atoms mostly along b.", "The forces are those of its calculated ferromagnetic order at 0 K.", "The remaining notes are on the crystal's structure and ground state.", "The magnetic order is undecided, since the lowest states are too close to rank with confidence.", "The gap depends on the order: in r²SCAN+U and on the same k-points, another state, with opposed spins and no net moment, has a gap that is 0.05 eV wider."]}, "run_times": {"this_property": ["r²SCAN+U single point, 222 runs (spin-polarised): from 10 s (14 atoms, 216 k-points) to 2.9 min (84 atoms, 36 k-points) on 16 vCPUs, summing to 3.5 h.", "PBEsol+U single point (14 atoms, 80 k-points, spin-polarised): 8 s on 4 vCPUs (AMD EPYC).", "PBEsol+U single point (14 atoms, 288 k-points, spin-polarised): 9 s on 16 vCPUs (AMD EPYC).", "PBEsol+U relaxation (14 atoms, 80 k-points, spin-polarised, 6 steps): 10 s on 16 vCPUs (AMD EPYC).", "PBEsol+U single point with band energies, 2 runs (14 atoms, 288 k-points, spin-polarised): 10 s (bands at 36 k-points) and 13 s (bands at 137 k-points) on 16 vCPUs (AMD EPYC).", "PBEsol+U DFPT permittivity and Born charges with their ground state (14 atoms, 160 k-points, further k-points of its own for the field's response, spin-polarised): 32 s on 16 vCPUs (AMD EPYC).", "phonopy, phonon spectrum and thermal properties from given force constants (14 atoms): 22 s on 4 vCPUs (Intel Xeon).", "phonopy, phonon density of states from given force constants (14 atoms): 11 s on 4 vCPUs (Intel Xeon).", "phonopy, phonon dispersion from given force constants (14 atoms): 2 s on 4 vCPUs (Intel Xeon).", "Together these used 56 vCPU-hours."]}}